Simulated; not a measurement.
{"film": "amorphous In–Ga–Zn oxide (In:Ga:Zn = 1:3:6)", "defect": "one H in an oxygen vacancy", "method": "Plane-wave PAW DFT in VASP 6.6.1, with the potentials In_d, Ga_d_GW, Zn, O and H, at 450 eV, in a periodic amorphous cell of about 72 metal atoms, made self-consistent at the one k-point (¼, ¼, ¼). Each run begins with a rough one in PBEsol, which in a charged cell gives a BRMIX warning, as it starts from neutral atoms. Every run is a single point at a structure that r²SCAN relaxed in our DFT code, in a cell that a learned potential had quenched. A defect's structure is a minimum from a search about one site. It needn't be the lowest there, nor its charge the stable one. The cell has one defect for about 100 O, and a uniform background cancels any charge. Its O are matched to the perfect film's by the least movement, which also names any vacant site, and a distance from the defect is from the nearest of that site and its H. r²SCAN and LAK are meta-GGAs, and HSE06 is a screened hybrid. A quadrupole coupling, as NMR sees it, is C_Q = eQV_zz/h, where V_zz is the largest principal value in size of the electric field gradient at the nucleus, with the atoms at rest and no spin. η is that tensor's asymmetry, from 0 to 1, and near 1 the sign of C_Q means little. Q is 2.85783 for ²H, −25.58 for ¹⁷O, 772 for ¹¹⁵In, 107 for ⁷¹Ga and 122 for ⁶⁷Zn, in mb (Pyykkö, Mol. Phys. 116, 1328, 2018), the last good to 8%. The cores are frozen, so their polarisation is left out. The atoms described are any H, any hydroxyl's O, the nearest metal to any H on metal and, where electrons are trapped, the nearby metal or pair of metals whose spheres gain most s electrons in r²SCAN. Beside an H, those must also match the metals that hold the electrons in our DFT code. If that leaves no O or no metal, the most changed one is added, which is that within 4 Å whose 1s level the defect moves most, up or down. In, Ga and Zn count as bonded to O within 2.65, 2.35 and 2.5 Å, and to H within 2.45, 2.2 and 2.25, and H to O within 1.3.", "film's_making": "The film is modelled by 8 cubic, periodic and stoichiometric cells of 154 atoms, with no surface and no hydrogen of their own. A learned potential cooled each from a melt, at 10 K/ps from 1,900 to 700 K, at no pressure. r²SCAN relaxed the cells to zero pressure, though a cube keeps a shear stress of about 1 GPa, and aged them: it put a vacancy (neutral, and +2) or a proton at each O, or a hydride beside each metal atom, relaxed, undid that and relaxed again, and kept any form that was over 0.04 eV lower with no O–O or metal–metal bond. A wider search can still find lower ones. A sputtered or ALD film isn't made so, and its structure may differ.", "known_errors": "Against PySCF's r²SCAN with all electrons in 11 small molecules, the gradients at In, Ga and Zn were on average 10 to 12% too small with the usual potentials, and 2 to 4% with semicore ones, which free the next s and p shells. With either they were about 4% too small at O, and 3% too large at H. In four cells of amorphous InGaZnO₄, semicore potentials raised In's by 10%, Ga's by 9% and Zn's by 4%. No value here is corrected for that. In five defects' cells with the usual potentials, a cutoff of 600 eV or four k-points moved an element's in r²SCAN by under 1% on average. No larger cell was tried, and no second code has repeated a film.", "lab_check": "Against seven measured couplings of Zn, Ga and O in crystalline oxides and hydroxides, r²SCAN's median miss was 20%, which misses our bar of 15%, LAK's 20% and HSE06's 18%. r²SCAN's were 20 to 26% too small at three Ga, 43% at the one Zn, and up to 17% too large at three O. With semicore potentials, which we tried afterwards, its median miss was 18%. We found none at In or H, or in a film.", "series": "Quadrupole couplings: single H atoms in oxygen vacancies in amorphous In–Ga–Zn oxide (In:Ga:Zn = 1:3:6)", "cell": {"name": "cell 5, site 106", "atoms_with_no_defect": "In7 Ga21 Zn42 O84", "side_Å": 12.36, "film's_density_g/cm³": 5.44}, "charge": "+1", "hydrogen_is": "H on metal", "metals_about_the_vacant_site_in_the_perfect_film": "GaZn3", "atoms_within_4_Å_of_the_defect_or_described_below,_by_their_numbers_in_this_cell,_xyz_in_Å": "the vacant site: -0.11 0.39 0.56; H 153: 0.00 0.00 0.00; Ga 24: -1.16 0.96 -0.59; Zn 28: -0.26 -1.68 0.50; Zn 29: 0.39 0.77 2.48; O 114: -1.89 1.99 0.73; O 110: 1.84 1.52 1.42; O 92: -0.12 -1.22 2.36; Zn 67: 1.31 2.35 -0.35; O 118: -0.15 2.10 -1.70; O 147: -2.49 0.01 -1.40; O 93: -1.43 -2.33 -0.96; O 86: 2.83 -0.44 -0.82; O 103: 1.08 -2.90 -0.29; O 117: 0.08 -0.68 -3.29; O 129: -0.21 2.57 3.15; Zn 51: -1.12 3.48 1.68; In 3: 3.36 0.10 1.16; Ga 17: 2.50 -2.20 -1.19; Ga 7: -1.00 -2.03 -2.78; O 79: 0.63 3.90 0.70; O 111: -2.53 0.13 3.32; Ga 11: -1.07 -0.81 3.96; Zn 40: 0.07 1.24 -3.53; Zn 30: -3.30 -1.66 -0.77; O 133: -3.25 -1.93 1.15; O 126: 0.34 0.29 4.50", "nuclei": [{"nucleus": "²H of atom 153", "is": "an H on metal", "neighbours_(and_how_many_O_each_metal_has)": "Ga at 1.62 Å (3 O), Zn at 1.77 Å (3 O); nearest O at 2.66 and 2.70 Å", "C_Q_MHz": {"r²SCAN": 0.071, "LAK": 0.074, "HSE06": 0.073}, "η": {"r²SCAN": 0.33, "LAK": 0.33, "HSE06": 0.33}}, {"nucleus": "¹⁷O of atom 92", "is": "the most changed O within 4 Å", "neighbours_(and_how_many_O_each_metal_has)": "Ga at 1.91 Å (4 O), Zn at 1.92 Å (3 O), Zn at 2.07 Å (4 O), Zn at 2.39 Å (5 O)", "from_the_defect_Å": 2.42, "in_the_perfect_film": "Ga at 1.83 Å (4 O), Zn at 1.93 Å (4 O), Zn at 1.98 Å (5 O)", "moved_from_there_Å": 0.57, "in_the_perfect_film_in_r²SCAN": {"C_Q_MHz": 4.91, "η": 0.91}, "C_Q_MHz": {"r²SCAN": 4.37, "LAK": 4.14, "HSE06": 4.53}, "η": {"r²SCAN": 0.64, "LAK": 0.64, "HSE06": 0.65}}, {"nucleus": "⁷¹Ga of atom 24", "is": "the nearest metal to an H on metal", "neighbours": "O at 1.82, 1.82 and 1.88 Å; H at 1.62 Å; nearest metal Zn at 2.85 Å", "from_the_defect_Å": 1.62, "in_the_perfect_film": "O at 1.83, 1.83, 1.85 and 1.91 Å; nearest metal Zn at 2.87 Å", "moved_from_there_Å": 0.42, "in_the_perfect_film_in_r²SCAN": {"C_Q_MHz": 11.1, "η": 0.63}, "C_Q_MHz": {"r²SCAN": 10.2, "LAK": 10.1, "HSE06": 10.4}, "η": {"r²SCAN": 0.25, "LAK": 0.25, "HSE06": 0.28}}], "other_atoms_within_4_Å": {"columns": "the atom (and its neighbours), its distance from the defect in Å, C_Q in MHz in the perfect film in r²SCAN, the same here in r²SCAN, LAK and HSE06, and η here in r²SCAN", "rows": ["Zn 28 (3 O and 1 H, was 4 O) 1.77 26.3 -26.7 -26.9 -27.8 0.97", "Zn 29 (4 O) 2.02 -21.2 33.4 34.0 33.7 0.25", "O 114 (Ga2Zn) 2.40 4.39 4.59 4.30 4.74 0.79", "O 110 (In2Zn2) 2.40 -3.13 1.40 1.24 1.50 0.57", "Zn 67 (4 O, was 5 O) 2.58 12.2 13.5 13.9 13.7 0.13", "O 118 (GaZn3) 2.70 -1.94 -2.29 -2.19 -2.37 0.99", "O 147 (Ga2Zn) 2.86 4.74 4.21 3.95 4.39 0.76", "O 93 (InGaZn2) 2.90 -3.12 -3.03 -2.99 -3.07 0.37", "O 86 (InGaZn) 2.98 4.95 4.90 4.59 5.07 0.33", "O 103 (InGaZn2) 3.10 3.28 3.52 3.30 3.66 0.71", "O 117 (GaZn2) 3.37 5.27 -5.15 -4.87 -5.34 0.99", "O 129 (InZn3) 3.39 -1.81 0.92 0.84 1.01 0.85", "Zn 51 (4 O) 3.44 22.2 17.5 17.7 18.0 0.84", "In 3 (5 O) 3.53 -150 140 138 150 0.94", "Ga 17 (4 O) 3.54 14.1 14.3 14.2 15.0 0.87", "Ga 7 (4 O) 3.58 -20.4 19.5 19.5 -20.2 0.98", "O 79 (InZn3) 3.58 -2.19 -2.73 -2.63 -2.84 0.30", "O 111 (Ga2Zn) 3.69 4.83 6.10 5.71 6.30 0.24", "Ga 11 (4 O) 3.73 -15.9 19.4 19.3 20.0 0.73", "Zn 40 (5 O, was 4 O) 3.74 13.6 14.0 14.5 14.6 0.76", "Zn 30 (4 O) 3.77 13.1 14.8 15.2 15.2 0.10", "O 133 (GaZn2) 3.95 5.42 5.35 5.03 5.50 0.25", "O 126 (GaZn3) 3.96 -1.85 -2.74 -2.63 -2.84 0.98"]}, "run_times": ["r²SCAN ground state, with core levels and field gradients, in VASP, 2 runs (154 atoms): 434 to 549 s each on 16 vCPUs (AMD EPYC).", "LAK ground state, with core levels and field gradients, in VASP (154 atoms): 569 s on 16 vCPUs (AMD EPYC).", "HSE06 ground state, with core levels and field gradients, in VASP (154 atoms): 2,587 s on 16 vCPUs (AMD EPYC)."]}